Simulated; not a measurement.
{"formula": "Sc3Pt2CuIn3", "space_group": "P-62m", "property": "orbital make-up of the electronic states", "method": {"name": "r²SCAN, with Löwdin's projections of the states", "program": "our DFT code", "known_error": "In our tests on 61 crystals, our DFT code and VASP agreed within 0.05 eV on a centre and 1 point on a share nine times in ten, but another choice of orbitals often changes a share by 10 to 60% of itself, and typically moves a centre by 0.1 eV, or by 0.3 for an early metal's d and 0.7 for a metal's p."}, "notes": ["Our DFT code projects the states on free atoms' orbitals, made orthogonal by Löwdin's method, and our own script averages over energy, so counts and shares are approximate.", "A shell's centre is the mean energy of the middle 80% of its filled states, over all its element's atoms, and its marks are the means around their 10% and 90% points. Its count includes its share of the bonds, so a formally empty shell has one too.", "Energies are from the Fermi level, and states are counted down to −12 eV, or −17 for Sc 3d, In 5s and In 5p. A shell may have gaps between its marks, so its centre is a mean and needn't be a level. Weight in a distant band can pull a mark far out, and the centre too.", "Densities of states are of both spins, and are converged to about 5%, except beside narrow peaks and in dips. Those at the Fermi level are averaged over about 0.1 eV, so beside a steep edge they take in its tail.", "The rest of the states lies in shells that aren't named, such as most elements' outer s, or in no orbital, as between the atoms. Most metals' empty p shells aren't projected on, so their neighbours' counts and shares take in part of that weight.", "The d shell of Sc is wide enough to take in part of the neighbours' states, so its weight in the filled states and at the Fermi level can be too high.", "These states are calculated without spin–orbit coupling, which would split In 5p and Pt 5d."], "structure": {"cell": {"a": 7.584, "c": 3.4}, "sites": [["Sc", "3f", 0.4039, 0, 0], ["Pt", "2d", "1/3", "2/3", 0.5], ["Cu", "1a", 0, 0, 0], ["In", "3g", 0.7356, 0, 0.5]], "relaxed_in": "r²SCAN", "starting_structure": "a calculated one from the Open Quantum Materials Database"}, "values": {"filled_shells": {"Sc 3d": {"electrons_per_atom": 1.8, "centre_eV": -2.19, "lower_mark_eV": -5.2, "upper_mark_eV": -0.2}, "Pt 5d": {"electrons_per_atom": 9.0, "centre_eV": -3.51, "lower_mark_eV": -4.5, "upper_mark_eV": -2.2}, "Cu 3d": {"electrons_per_atom": 9.7, "centre_eV": -3.57, "lower_mark_eV": -4.3, "upper_mark_eV": -2.9}, "In 5s": {"electrons_per_atom": 1.2, "centre_eV": -6.07, "lower_mark_eV": -8.5, "upper_mark_eV": -2.0}, "In 5p": {"electrons_per_atom": 2.5, "centre_eV": -2.89, "lower_mark_eV": -6.4, "upper_mark_eV": -0.5}}, "states_at_the_fermi_level_per_eV_per_atom": 0.38, "mean_states_per_eV_per_atom_in_ranges_from_the_fermi_level": {"−1.5 to 0 eV": 0.53, "−0.3 to 0 eV": 0.53, "0 to 0.3 eV": 0.34, "0 to 1.5 eV": 0.47}, "shares_at_the_fermi_level_percent": {"Sc 3d": 50, "In 5p": 25, "Pt 5d": 7, "In 5s": 2, "Cu 3d": 1, "the rest": 15}, "states_at_the_fermi_level_per_eV_per_atom_of_its_element": {"Sc 3d": 0.58, "Pt 5d": 0.12, "Cu 3d": 0.042, "In 5s": 0.02, "In 5p": 0.29}}, "ground_state": {"method": "r²SCAN", "program": "our DFT code", "energy_above_hull_meV_per_atom": 0, "magnetic_order": "none"}, "notes_on_the_results": {"notes": ["Within 1.5 eV of the Fermi level the density of states, per eV and atom and averaged over about 0.1 eV, is highest (0.96) at +1.35 eV. Within 1.5 eV of the Fermi level it is lowest (0.20) at +0.50 eV."]}, "run_times": {"this_property": ["Our DFT code, r²SCAN single point with density of states (9 atoms, 360 k-points, 1,900-point k-mesh for the density of states): 26 s on 16 vCPUs (AMD EPYC)."]}}